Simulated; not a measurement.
{"kind": "a ferroelectric domain wall's energy and its barrier to moving", "material": "InN", "phase": "wurtzite (P6₃mc), whose non-polar parent has flat hexagonal layers. That phase is assumed, and needn't be the stable one, nor switch in practice", "condition": "a bulk crystal strained across its polar axis, by +2% in both directions, with c relaxed, as in a film", "wall": "180° wall on (31-40), an IDB* with a kink every 3½ cells, whose step moves those kinks", "method": "Plane-wave PAW DFT at 0 K, with no applied field and no zero-point energy, in our DFT code, whose builds are named with the runs below. The main method is r²SCAN+rVV10, on whose forces the structures were relaxed. The periodic cell has 140 sites and two walls, and is 30 Å long. Its first two vectors are the single domain's, and its third was free, under that domain's own stress, so that the energies are enthalpies. The two domains were joined at a plane and relaxed, from 3 starts. The learned potential PET-MAD then relaxed 15 shaken or shifted copies of one wall, and DFT tried 2 of the other forms that it found. The step is a climbing elastic band of 7 images, on which one wall moves by 0.87 Å to its next like place, everywhere at once. PET-MAD relaxed 4 starting paths, and DFT 1 of them, with steps that the potential proposed. All that was done again in r²SCAN and PBEsol, each from its own relaxed crystal. The values in LDA and HSE06 are single points on the main method's structures, stretched to each one's own lattice, which tend to agree better than separate relaxations would. Our DFT code's energies are on a 3×2×1 k-mesh through Γ, where the relaxations had it shifted, at a cutoff of 540 eV (510 in HSE06). Its search for lower electronic states was on for each of those points. They began as closed shells, and all of the main method's were also tested with spin. A real wall moves far more easily, by small nuclei and with the help of heat.", "numerical_checks": "In a few early wurtzites and PbTiO₃, VASP's wall energies and barriers on the same structures lay within 3% of these. In 19 walls a search three times as wide changed no energy by over 0.1%, and lowered no barrier by over 3.4 mJ/m² (7%). In short cells of 17 wurtzites and PbTiO₃ the RPA's wall energies lay 3 to 14% over r²SCAN's, and its barriers within 9%. In AgI, CuI and CuBr its energies were 25 to 290% higher, and its barriers up to 41%. In nine fluorites its energies lay within 3%, but for the Pbca wall's, which were about 10 mJ/m² (35 to 71%) lower, and its barriers were up to 54% higher. In longer cells GaN's values moved by under 1%, and the energy and barrier of PbTiO₃'s 90° wall by 1.5 and 11%.", "series": ["The 180° wall on (31-40), an IDB* with a kink every 3½ cells, whose step moves those kinks, in bulk InN that is strained across its polar axis, changing the biaxial strain"], "lab_check": "No measured barrier or binding energy was found, nor any directly measured wall energy, so those are unchecked. The main method met five of six marks on walls' structure and gap, which were set beforehand. At GaN's (10-10) wall one domain's Ga layers lie 7.5 pm along c from the other's N layers, against a measured 8 ± 1 (7% less), and the wall expands by 4.7 pm, against 0 ± 4, which is the miss (1.7% of the planes' spacing; Labat et al., doi:10.1021/acsnano.5b03857). That plane is lower than (11-20), as is seen. The gap there is unchanged within 0.4%, where luminescence suggests a fall of 0.55% (arXiv:1607.04036). That met its mark only barely, so small changes of a gap shouldn't be trusted. In GaN with 31% Sc, the steps between facing columns are 2% larger for the metals, and 15% smaller for N, than those imaged in a film that its authors modelled at that share (arXiv:2312.08645).", "doubts": ["Some of these results are doubtful; see the notes after them."], "wall_energy_mJ_per_m2": {"r²SCAN+rVV10": 220.9, "r²SCAN": 204.6, "PBEsol": 200.9, "LDA": 220.8, "HSE06": 199.6}, "barrier_to_one_step_mJ_per_m2": {"r²SCAN+rVV10": 77.2, "r²SCAN": 77.8, "PBEsol": 76.5, "LDA": 81.3, "HSE06": 80.6}, "agreement": "The methods agree on the sign of the wall's energy, and span 10% of the largest value. The methods agree on the sign of the barrier, and span 6% of the largest value.", "frame": "The wall lies in the xy plane, with the domain A above it and B below, and a step moves it upwards, so that B grows. From the non-polar parent, A's cations are shifted against its anions towards +x, and B's towards −x, and at a 90° wall both towards +z as well. A row is a line of atoms along x.", "in_r²SCAN+rVV10": {"single_domain": {"lattice_Å": {"a": 3.608, "c": 5.608}, "tensile_stress_GPa": {"a": 4.9, "c": 0.0}}, "expansion_across_the_wall_pm": 7, "offset_of_A's_cation_lattice_from_B's_along_x_and_y_pm": [63, 0], "rows_across_the_wall": {"columns": "element, height above the wall (Å), shift along x (Å) from the middle of its three anions in the basal plane and the two along c", "rows": ["In -7.1 -0.630", "In -6.8 -0.630", "In -6.2 -0.629", "In -5.9 -0.629", "In -5.3 -0.632", "In -5.1 -0.628", "In -4.5 -0.634", "In -4.2 -0.631", "In -3.6 -0.633", "In -3.3 -0.627", "In -2.7 -0.629", "In -2.5 -0.622", "In -1.9 -0.476", "In -1.6 -0.624", "In -1.0 -0.477", "In -0.7 -0.471", "In -0.1 -0.473", "In 0.1 0.473", "In 0.7 0.471", "In 1.0 0.477", "In 1.6 0.624", "In 1.9 0.476", "In 2.5 0.622", "In 2.7 0.629", "In 3.3 0.627", "In 3.6 0.633", "In 4.2 0.630", "In 4.5 0.634", "In 5.1 0.628", "In 5.3 0.632", "In 5.9 0.629", "In 6.2 0.630", "In 6.8 0.630", "In 7.1 0.629", "In 7.7 0.630"]}, "bonds_and_charges": {"about": "An ion's neighbours are the counter-ions within 1.27 times the mean of its three shortest bonds.", "in_a_domain": {"In": {"ions_by_number_of_neighbours": {"4": 2}, "shortest_mean_longest_bond_Å": [2.174, 2.176, 2.176], "least_and_most_Bader_charge": [1.55, 1.55]}, "N": {"least_and_most_Bader_charge": [-1.55, -1.55]}}, "within_2.9_Å_of_the_wall": {"In": {"ions_by_number_of_neighbours": {"4": 14}, "shortest_mean_longest_bond_Å": [2.146, 2.175, 2.217], "least_and_most_Bader_charge": [1.55, 1.56]}, "N": {"least_and_most_Bader_charge": [-1.56, -1.55]}}, "the_same_at_the_top_of_the_step": {"In": {"ions_by_number_of_neighbours": {"4": 13}, "shortest_mean_longest_bond_Å": [2.13, 2.182, 2.673], "least_and_most_Bader_charge": [1.53, 1.56]}, "N": {"least_and_most_Bader_charge": [-1.57, -1.54]}}}, "step": {"wall's_area_in_the_cell_Å2": 73.0, "images'_energies_meV": [0, 135, 310, 351, 299, 351, 309, 134, 0], "share_of_the_step's_dipole_by_formal_charges": [0.0, 0.13, 0.25, 0.33, 0.5, 0.67, 0.75, 0.88, 1.0], "furthest_move": "N, by 0.61 Å", "order": "The cell's 2 moving rows go one after another."}}, "in_r²SCAN": {"lattice_Å": {"a": 3.618, "c": 5.629}, "tensile_stress_GPa": {"a": 4.9, "c": 0.0}}, "in_PBEsol": {"lattice_Å": {"a": 3.608, "c": 5.62}, "tensile_stress_GPa": {"a": 4.7, "c": 0.0}}, "band_edges": {"about": "On the k-mesh, with the potentials lined up in the middles of the domains.", "r²SCAN+rVV10": {"gap_of_a_single_domain_eV": 0.119, "gap_of_the_cell_with_walls_eV": 0.013, "shifts_of_its_valence_and_conduction_edges_eV": [0.08, -0.02]}, "HSE06": {"gap_of_a_single_domain_eV": 0.625, "gap_of_the_cell_with_walls_eV": 0.643, "shifts_of_its_valence_and_conduction_edges_eV": [0.0, 0.02]}}, "structure_in_r²SCAN+rVV10": {"about": "The atoms within 5.5 Å of the plane where the domains were joined, in Å.", "cell": [[5.608, 0.0, 0.0], [0.0, 13.011, 0.0], [0.0, 7.504, 30.469]], "atoms": ["In 2.485 2.396 -5.383", "N 0.312 2.397 -5.378", "In -0.316 9.900 -5.085", "N 3.117 9.899 -5.087", "In 2.484 -1.111 -4.517", "N 0.312 -1.109 -4.510", "In -0.318 6.400 -4.224", "N 3.116 6.396 -4.223", "In 2.485 8.395 -3.647", "N 0.312 8.398 -3.641", "In -0.316 2.894 -3.352", "N 3.119 2.900 -3.361", "In 2.486 4.896 -2.774", "N 0.314 4.895 -2.781", "In -0.313 -0.608 -2.480", "N 3.123 -0.611 -2.494", "In 2.513 1.387 -1.940", "N 0.297 1.389 -1.930", "In -0.314 8.906 -1.612", "N 3.122 8.900 -1.624", "In 2.514 10.895 -1.064", "N 0.298 10.899 -1.056", "In -0.289 5.427 -0.770", "N 3.103 5.412 -0.768", "In 2.515 7.394 -0.191", "N 0.300 7.407 -0.182", "In 0.287 1.899 0.192", "N 2.502 1.886 0.183", "In 3.091 3.866 0.770", "N -0.301 3.881 0.769", "In 0.289 11.408 1.066", "N 2.505 11.405 1.057", "In 3.117 0.387 1.613", "N -0.320 0.393 1.625", "In 0.289 7.906 1.941", "N 2.506 7.905 1.931", "In 3.116 9.901 2.482", "N -0.320 9.905 2.496", "In 0.316 4.397 2.775", "N 2.488 4.398 2.781", "In 3.118 6.399 3.352", "N -0.317 6.393 3.361", "In 0.318 0.897 3.648", "N 2.491 0.894 3.642", "In 3.120 2.893 4.224", "N -0.314 2.897 4.223", "In 0.318 10.405 4.519", "N 2.490 10.403 4.512", "In 3.118 12.404 5.087", "N -0.315 12.405 5.089", "In 0.317 6.897 5.383", "N 2.490 6.897 5.379"]}, "notes_on_the_results": {"doubts": ["In r²SCAN+rVV10 the filled and empty levels of one structure lie only 0.01 eV apart, so its charges may not be where they are named.", "In LDA the filled and empty levels of one structure lie only 0.04 eV apart, so its charges may not be where they are named.", "In r²SCAN the filled and empty levels of one structure lie only 0.01 eV apart, so its charges may not be where they are named.", "In PBEsol the filled and empty levels of one structure lie only 0.04 eV apart, so its charges may not be where they are named."]}, "run_times": ["r²SCAN+rVV10 relaxation of the unit cell in our DFT code, with starts or steps proposed by the learned potential PET-MAD, and its Berry phases, 2 runs (4 atoms): 31 to 42 s each on 8 vCPUs (AMD EPYC).", "r²SCAN+rVV10 relaxations and elastic bands of a clean wall in our DFT code, with starts or steps proposed by the learned potential PET-MAD (140 atoms): 1,069 s on 16 vCPUs (AMD EPYC).", "r²SCAN+rVV10 single points in our DFT code, with a search for lower electronic states (140 atoms): 777 s on 16 vCPUs (AMD EPYC).", "LDA relaxation of the unit cell in our DFT code, with starts or steps proposed by the learned potential PET-MAD (4 atoms): 38 s on 8 vCPUs (AMD EPYC).", "LDA relaxation of the unit cell in our DFT code, with starts or steps proposed by the learned potential PET-MAD, and its Berry phases (4 atoms): 46 s on 8 vCPUs (AMD EPYC).", "LDA single points in our DFT code, with a search for lower electronic states (140 atoms): 98 s on 16 vCPUs (AMD EPYC).", "HSE06 relaxation of the unit cell in our DFT code, with starts or steps proposed by the learned potential PET-MAD, 2 runs (4 atoms): 29 to 42 s each on 8 vCPUs (AMD EPYC).", "HSE06 single points in our DFT code, with a search for lower electronic states (140 atoms): 68 s on one H200.", "r²SCAN relaxation of the unit cell in our DFT code, with starts or steps proposed by the learned potential PET-MAD, and its Berry phases, 2 runs (4 atoms): 30 to 48 s each on 8 vCPUs (AMD EPYC).", "r²SCAN relaxations and elastic bands of a clean wall in our DFT code, with starts or steps proposed by the learned potential PET-MAD (140 atoms): 1,365 s on 16 vCPUs (AMD EPYC).", "r²SCAN single points in our DFT code, with a search for lower electronic states (140 atoms): 113 s on 16 vCPUs (AMD EPYC).", "PBEsol relaxation of the unit cell in our DFT code, with starts or steps proposed by the learned potential PET-MAD (4 atoms): 35 s on 8 vCPUs (AMD EPYC).", "PBEsol relaxation of the unit cell in our DFT code, with starts or steps proposed by the learned potential PET-MAD, and its Berry phases (4 atoms): 49 s on 8 vCPUs (AMD EPYC).", "PBEsol relaxations and elastic bands of a clean wall in our DFT code, with starts or steps proposed by the learned potential PET-MAD (140 atoms): 869 s on 16 vCPUs (AMD EPYC).", "PBEsol single points in our DFT code, with a search for lower electronic states (140 atoms): 110 s on 16 vCPUs (AMD EPYC)."]}